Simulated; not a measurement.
{"formula": "C4H12Cu3N20", "space_group": "P-1", "property": "band gap", "method": {"name": "HSE06, without phonons or spin–orbit coupling", "program": "dft", "known_error": "In our tests on 44 magnetic insulators of 3d metals, HSE06 missed the measured gap, mostly an edge of absorption, by 0.7 eV on average, and was usually too wide."}, "notes": ["Whether the gap is direct is judged in the zone of the magnetic cell, which is twice as large as the crystal's primitive cell and folds its bands.", "The remaining notes are on the crystal's structure and ground state.", "r²SCAN makes azides too stable beside N₂. So an azide can seem stable though the real one would release energy by giving off N₂.", "r²SCAN+rVV10 can choose the wrong magnetic order, or give one to a crystal that really has none."], "caution": "The crystal's structure or ground state is in some doubt; see the notes after the results.", "structure": {"cell": {"a": 8.272, "b": 10.148, "c": 10.852, "alpha": 99.62, "beta": 101.45, "gamma": 111.11}, "sites": [["Cu", "2i", 0.0531, 0.2165, 0.2011], ["Cu", "2i", 0.1112, 0.8976, 0.5722], ["Cu", "2i", 0.2703, 0.0758, 0.3841], ["C", "2i", 0.1022, 0.5126, 0.2183], ["C", "2i", 0.2186, 0.6531, 0.8541], ["C", "2i", 0.2848, 0.5165, 0.2809], ["C", "2i", 0.3462, 0.3841, 0.0985], ["N", "2i", 0.038, 0.6219, 0.7718], ["N", "2i", 0.0517, 0.9113, 0.3887], ["N", "2i", 0.0654, 0.1802, 0.704], ["N", "2i", 0.075, 0.8608, 0.0231], ["N", "2i", 0.12, 0.9637, 0.1073], ["N", "2i", 0.136, 0.2384, 0.4378], ["N", "2i", 0.1703, 0.0708, 0.1955], ["N", "2i", 0.1786, 0.265, 0.791], ["N", "2i", 0.1642, 0.9248, 0.7642], ["N", "2i", 0.1994, 0.7108, 0.5346], ["N", "2i", 0.2213, 0.3453, 0.5277], ["N", "2i", 0.2935, 0.3787, 0.2197], ["N", "2i", 0.2981, 0.0141, 0.8471], ["N", "2i", 0.3073, 0.4494, 0.611], ["N", "2i", 0.3384, 0.0648, 0.574], ["N", "2i", 0.3539, 0.7392, 0.5665], ["N", "2i", 0.3684, 0.8762, 0.2956], ["N", "2i", 0.4241, 0.0978, 0.9262], ["N", "2i", 0.4927, 0.2421, 0.4008], ["N", "2i", 0.4883, 0.0945, 0.6407], ["H", "2i", 0.0434, 0.6101, 0.6774], ["H", "2i", 0.0843, 0.5076, 0.1148], ["H", "2i", 0.0872, 0.6102, 0.2645], ["H", "2i", 0.2238, 0.6854, 0.9563], ["H", "2i", 0.2494, 0.5568, 0.8355], ["H", "2i", 0.2451, 0.3974, 0.0267], ["H", "2i", 0.3192, 0.7435, 0.8329], ["H", "2i", 0.3026, 0.5243, 0.3846], ["H", "2i", 0.3552, 0.2819, 0.0587], ["H", "2i", 0.3869, 0.3598, 0.2831], ["H", "2i", 0.3945, 0.6106, 0.2709], ["H", "2i", 0.477, 0.4756, 0.1176]], "relaxed_in": "r²SCAN+rVV10", "starting_structure": "a measured one from the Crystallography Open Database"}, "values": {"band_gap_eV": 2.44, "gap_type": "indirect, but nearly direct", "least_direct_gap_eV": 2.45, "sizes_of_the_largest_moments_within_atomic_spheres_μB": {"Cu": 0.67}}, "ground_state": {"method": "r²SCAN+rVV10", "program": "dft", "energy_above_hull_meV_per_atom": 400, "band_gap_eV": 0.86, "magnetic_order": "antiferromagnetic"}, "notes_on_the_results": {"notes": ["The remaining notes are on the crystal's structure and ground state.", "The crystal's relaxation moved far from the starting structure.", "Its volume ends 7% smaller than in the measured structure from which it began. The calculation leaves out thermal and zero-point expansion."]}, "run_times": {"this_property": ["HSE06 single point (156 atoms, 4 k-points, spin-polarised): 4.8 min on 32 vCPUs (Intel Xeon)."]}}